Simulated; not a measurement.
{"formula": "Cu2SiS3", "space_group": "Cc", "property": "point defect", "of": {"defect": "Si on Cu's site", "site": ["Cu", "4a", 0, 0.0875, 0]}, "method": {"name": "HSE06 supercell at one k-point, with the atoms held where r²SCAN left them after a search in PBEsol, and corrected for its size", "program": "VASP 6.6.1, with our DFT code for the band gap and the permittivities, and pydefect 0.10.1 for the correction", "known_error": "This sort of defect wasn't checked systematically, but donors' levels deeper than 0.1 eV were 0.3 eV from measured ones on average, and anion vacancies' 0.5 eV."}, "notes": ["Only the nearest neighbours are listed, so longer bonds may be left out.", "The remaining notes are on the crystal's structure and ground state.", "r²SCAN puts Cu's and Ag's filled d levels too high, so such a compound's gap is typically 0.6 to 1.1 eV too narrow, and can close."], "caution": "Some of these results are doubtful; see the notes after them.", "values": {"host_band_gap_eV": 2.46, "stable_charges": [3, 1, -1], "further_charges_may_be_stable": true, "transition_levels": [{"charges": "+3/+1", "above_valence_band_eV": 0.22, "below_conduction_band_eV": 2.23}, {"charges": "+1/-1", "above_valence_band_eV": 1.32, "below_conduction_band_eV": 1.14}]}, "structure": {"cell": {"a": 6.308, "b": 11.103, "c": 6.288, "beta": 108.32}, "sites": [["Cu", "4a", 0, 0.0875, 0], ["Cu", "4a", 0, 0.2549, 0.4969], ["Si", "4a", 0.0215, 0.4152, 0.0197], ["S", "4a", 0.3716, 0.4158, 0.1168], ["S", "4a", 0.3821, 0.2387, 0.6171], ["S", "4a", 0.387, 0.0758, 0.1442]], "relaxed_in": "r²SCAN", "starting_structure": "a calculated one from the Materials Project"}, "ground_state": {"method": "r²SCAN", "program": "our DFT code", "energy_above_hull_meV_per_atom": 6, "magnetic_order": "none"}, "notes_on_the_results": {"notes": ["Charges from +3 to −1 were calculated, in a supercell of 48 atoms whose images lie 9.6 Å apart. There, at one mean-value k-point, away from Γ, VASP relaxed 17 defect structures with PBEsol, and then, with r²SCAN, the best at each charge that the defect held. A relaxation stops, often at its first step in the second functional, once it is predicted to gain under 4 meV more in the first or 8 meV in the second, and that gain is counted. One that runs out of steps may have up to 50 meV left. The size correction (after Kumagai and Oba) uses a static permittivity of 9.0 to 10.7 by axis. Of two sites it is on the one that is lowest at a charge of +3, by 0.02 eV in PBEsol. Its other charges were started only there, and on another site its levels may differ.", "VASP then ran HSE06 on five of the defect's structures and on the perfect cell, with the atoms held. Those are the states that were stable in r²SCAN or might become so, and the hybrid hasn't tested any other charge. The valence-band top is the perfect cell's highest level, moved by r²SCAN's step from its k-point to the true top, and the gap of 2.5 eV is HSE06's by our DFT code.", "As the Fermi level rises through the gap, the defect's charge goes from +3 to +1, then −1. (+3/+1) lies 0.22 eV above the valence-band top and 2.23 eV below the conduction-band bottom. It takes more than one electron at once, but there the charge +2 lies 0.05 eV higher, so near that a negative U isn't shown. (+1/−1) lies 1.32 eV above the valence-band top and 1.14 eV below the conduction-band bottom. It takes more than one electron at once, but there the charge 0 lies 0.10 eV higher, so near that a negative U isn't shown.", "Counting from the valence-band top, the study from r²SCAN's energies, in the same gap, has (+3/+1) at 0.36 eV; (+1/−1) at 1.44 eV.", "At a charge of +3, it has 4 S at 2.17 to 2.24 Å, where Cu had 4 S at 2.27 to 2.33 Å. At a charge of +1, it has 3 S at 2.23 Å and 1 Si at 2.42 Å, where Cu had 4 S at 2.27 to 2.33 Å (of which 1 S is now 3.63 Å away), and lies 1.3 Å off the site. At a charge of −1, it has 1 Si at 2.30 Å and 3 S at 2.45 to 2.59 Å, where Cu had 4 S at 2.27 to 2.33 Å (of which 1 S is now 2.96 Å away), and lies 0.6 Å off the site, and one Si atom has moved 0.9 Å towards the defect's site.", "That near the valence-band top, and at so high a charge, (+3/+1) may not lie in the gap at all, given the error of the correction for the cell's size.", "HSE06 often makes so wide a gap too narrow, by a few tenths of an eV or, in the widest, by over 2 eV, so levels may lie further from one edge or both than is given, and one just inside the true gap may be missed."]}, "run_times": {"this_property": ["Our DFT code, r²SCAN single point (12 atoms, 45 k-points): 6 s on 4 vCPUs (AMD EPYC 9R45).", "Our DFT code, HSE06 single point with band energies (12 atoms, 45 k-points, bands at 4 k-points): 86 s on 16 vCPUs (AMD EPYC).", "Our DFT code, r²SCAN single point with band energies (12 atoms, 108 k-points, bands at 4 k-points): 20 s on 4 vCPUs (AMD EPYC).", "Our DFT code, r²SCAN DFPT Γ-point phonons, permittivity and Born charges with their ground state (12 atoms, 80 k-points, further k-points of its own for the field's response): 86 s on 16 vCPUs (AMD EPYC).", "pydefect, finite-size charge corrections, 22 runs: 2 to 4 s each on 4 vCPUs, summing to 58 s.", "Its runs, timed or not, include those on the perfect crystal, and the semilocal search for the defect's structures."]}}